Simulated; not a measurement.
{"formula": "YTaO4", "space_group": "P2/c", "property": "the band gap in LAK, TASK, mTASK or HLE17, semilocal stand-ins for a hybrid", "method": {"name": "a meta-GGA made for gaps, starting from the crystal as relaxed in r²SCAN", "program": "VASP 6.6.1", "settings": {"functional": "TASK"}, "run_in": "TASK", "in_general": "Each meta-GGA is self-consistent on the ground state's structure and magnetic order, without spin–orbit coupling. Against measured gaps, our mean signed errors for s–p semiconductors and for insulators over 4.5 eV were: TASK +0.1 and −0.5 eV, mTASK +0.4 and +0.5, LAK −0.2 and −2.4, HLE17 −0.3 and −1.7, and r²SCAN −0.6 and −2.5. All were low for oxides with empty d shells, and TASK averaged −0.7 in oxides and fluorides. VASP gives the levels, and our own scripts find the band edges. Any check in GPAW calls Libxc through a wrapper of our own for LAK and HLE17, and makes some of its PAW files afresh."}, "values": {"band_gap_in_TASK_in_eV": 5.24, "excess_of_the_least_direct_gap_over_the_band_gap_in_TASK_in_eV": 0.35}, "structure": {"cell": {"a": 5.115, "b": 5.459, "c": 5.305, "beta": 96.46}, "sites": [["Y", "2e", 0, 0.234, 0.25], ["Ta", "2f", 0.5, 0.6947, 0.25], ["O", "4g", 0.2512, 0.0841, 0.5994], ["O", "4g", 0.2683, 0.4367, 0.9925]], "relaxed_in": "r²SCAN", "starting_structure": "a measured one from the Crystallography Open Database"}, "notes_on_the_results": {"notes": ["Band gap in TASK, by VASP, on the structure that r²SCAN gave: 5.24 eV, indirect, from Γ to a point near k = (0.35, 0.5, 0.35). The least direct gap is 5.59 eV, at Γ. Here k is in the reciprocal axes of the conventional cell.", "Band gap in r²SCAN itself, by our DFT code in the ground state: 4.59 eV, indirect, from Γ to a point near k = (0.34, 0.5, 0.36)."]}, "run_times": {"this_calculation": ["VASP, TASK ground state and band-edge search (12 atoms, 72 k-points): 4.5 min on 16 vCPUs (AMD EPYC)."]}}